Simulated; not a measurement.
{"formula": "La2WO6", "space_group": "Pmn2_1", "property": "point defect", "of": {"defect": "O vacancy", "site": ["O", "2a", 0, 0.0077, 0.5414]}, "method": {"name": "r²SCAN supercell at one k-point, searched from several starting structures in PBEsol, corrected for its size, and set against HSE06's band edges", "program": "VASP 6.6.1, with our DFT code for the band edges and the permittivity, and pydefect 0.10.1 for the correction", "known_error": "Seven anion vacancies' levels were 0.6 eV from measured ones on average; formation energies were 0.5 eV off for Schottky and Frenkel pairs, nearly all in halides, and a like calculation of neutral oxygen vacancies was 0.8 eV off."}, "notes": ["In such a compound of W, HSE06's gap may be too wide as well as too narrow, and the levels' depths err with it. The edges' error also passes into the formation energies of charged states, and of those with a shallow or localised carrier.", "The remaining notes are on the crystal's structure and ground state.", "A real form can lie above another if it is made at high pressure or temperature. DFT can also misrank two forms, as r²SCAN puts rutile above anatase, and hcp Co above bcc.", "In a wide-gap oxide of Ti, V, Nb, Ta, Mo or W, the gap in r²SCAN is typically 0 to 15% below the measured edge of absorption, by our tests."], "caution": "Some of these results are doubtful; see the notes after them.", "structure": {"cell": {"a": 16.578, "b": 8.89, "c": 5.529}, "sites": [["La", "2a", 0, 0.0371, 0], ["La", "2a", 0, 0.7106, 0.4158], ["La", "4b", 0.1598, 0.0059, 0.5065], ["La", "4b", 0.1811, 0.3411, 0.0371], ["W", "2a", 0, 0.2492, 0.5205], ["W", "4b", 0.1682, 0.7299, 0.989], ["O", "2a", 0, 0.0077, 0.5414], ["O", "2a", 0, 0.4482, 0.5373], ["O", "4b", 0.0794, 0.2117, 0.2743], ["O", "4b", 0.0837, 0.2139, 0.7565], ["O", "4b", 0.0957, 0.874, 0.17], ["O", "4b", 0.0996, 0.7709, 0.7283], ["O", "4b", 0.1108, 0.5828, 0.1494], ["O", "4b", 0.2296, 0.572, 0.8593], ["O", "4b", 0.2416, 0.798, 0.231], ["O", "4b", 0.2449, 0.8608, 0.7701]], "relaxed_in": "r²SCAN", "starting_structure": "a measured one from the Crystallography Open Database"}, "values": {"host_band_gap_eV": 4.34, "stable_charges": [2, 1, 0], "further_charges_may_be_stable": true, "transition_levels": [{"charges": "+2/+1", "above_valence_band_eV": 3.25, "below_conduction_band_eV": 1.09, "kind": "electron localised at the defect"}, {"charges": "+1/0", "above_valence_band_eV": null, "below_conduction_band_eV": null}], "formation_energy_with_fermi_level_at_valence_band_top_eV": {"+2": -6.1, "+1": -2.85, "0": null}, "formation_energy_with_fermi_level_in_mid_gap_eV": -1.76, "growth_for_these_energies": {"favours_the_defect": "most", "chemical_potentials_from_elements_at_0_K_eV": {"O": -3.61}, "in_equilibrium_with": ["elemental W", "solid La₆WO₁₂ from the Materials Project"]}, "opposite_growth": {"chemical_potentials_from_elements_at_0_K_eV": {"O": -1.1}, "in_equilibrium_with": ["O₂ gas at 1000 K and 1 bar"], "adds_to_formation_energy_eV": 2.51}, "unpaired_electrons": {"+2": 0, "+1": 1}, "capture_of_a_carrier": {"charge_before": 1, "captures": "hole", "zero_phonon_line_eV": 3.25, "relaxation_energy_eV": 0.99, "mean_phonon_energy_meV": 73, "huang_rhys_factor": 13.5, "classical_barrier_to_nonradiative_capture_eV": 1.28, "emission_peak_if_radiative_eV": 2.26, "emission_width_at_300_K_eV": 0.67}}, "ground_state": {"method": "r²SCAN", "program": "our DFT code", "energy_above_hull_meV_per_atom": 7, "magnetic_order": "none"}, "notes_on_the_results": {"notes": ["Charges from +2 to 0 were calculated, in a supercell of 108 atoms whose images lie 10.5 Å apart. There, at one mean-value k-point, away from Γ, VASP relaxed seven defect structures with PBEsol, and then, with r²SCAN, the best at each charge that the defect held. A relaxation stops, often at its first step in the second functional, once it is predicted to gain under 4 meV more in the first or 8 meV in the second, and that gain is counted. One that runs out of steps may have up to 50 meV left. The size correction (after Kumagai and Oba) uses a static permittivity of 18 to 25 by axis. Of three sites it is on the one that is lowest at a charge of +2, by 0.92 and 1.40 eV in PBEsol. Its other charges were started only there, and on another site its levels may differ. Of the ten sites that O has, only three were calculated.", "Aligned by the mean electrostatic potential, HSE06's valence-band top lies 0.70 eV below r²SCAN's, and its conduction-band bottom 0.43 eV above r²SCAN's, whose gap is 3.21 eV with the supercell's settings. These values leave out spin–orbit coupling, which narrows the ground state's gap by 0.04 eV. Unless it is said below, a deep level stays put while those edges move, so its depth changes by that edge's shift.", "At the level (+2/+1) the electron is localised on a single W (one with 5 O neighbours). Its energy is taken from the orbital that it fills, in the distorted cell with that orbital empty, since r²SCAN would spread it out, and moves with the conduction-band bottom from r²SCAN to HSE06. The level (+1/0) isn't given: a further electron may well be held like the one before it, but this method can't show how deeply. It isn't known whether the defect can turn negative.", "At a charge of +2, its nearest W (at first 2.15 Å away) moves by under 0.05 Å on average, its nearest La (at first 2.55 Å away) moves about 0.2 Å outwards, and its 2 nearest O (at first 2.59 Å away) move about 0.35 Å inwards. At a charge of +1 the defect has the localised electron. 72% of its orbital is on one W. The W's 5 bonds to O, of 1.75 to 1.91 Å, lengthen by between 0.00 and 0.08 Å.", "At a charge of +1 the defect can capture a hole from the valence-band top, which frees 3.25 eV. The atoms then move, by 3.1 amu^½ Å in mass-weighted distance, and give 0.99 eV to phonons, so the emission peaks at 2.26 eV. Of that relaxation, 0.25 eV is the correction for the cell's size, mostly for the ions' polarisation beyond it. The motion and its forces are only those within the cell. By the forces that set off that motion, the phonons' mean energy is 73 meV, and so the Huang–Rhys factor is 14. That makes the band 0.64 eV wide at half its height in the cold, and 0.67 eV at 300 K. The two states' parabolas cross 1.3 eV up, which is the classical barrier to capture without light. Any error in HSE06's gap passes into these energies. Stiff modes rule the phonons' mean energy, so the Huang–Rhys factor is a lower bound. The hole is taken from its band's edge, though by this method it first traps itself in this crystal, by 0.93 eV, which would lower the zero-phonon line by as much. In our tests in GaN, this method's emission peaks were 0.15 to 0.9 eV too low.", "By this method an electron also traps itself in the perfect crystal, by 0.62 eV, so no more than the rest of its depth binds it to the defect.", "These numbers aren't settled, and are only for information. With the Fermi level at the valence-band top, the formation energy came out at 1.45 eV or less at a charge of 0. A bound isn't a run's energy, but that of the next charge with a weakly bound carrier added.", "O₂ is taken as no richer than at 1000 K and 1 bar, and all else is at 0 K. With the Fermi level less than 3.05 eV above the valence-band top its energy is below zero, so it would form until it had pushed the Fermi level back.", "The remaining notes are on the crystal's structure and ground state.", "The crystal lies 7 meV per atom above another structure of this formula, one from the Materials Project in space group P2_12_12_1."]}, "run_times": {"this_property": ["Our DFT code, r²SCAN single point (54 atoms, 12 k-points): 43 s on 4 vCPUs (AMD EPYC).", "Our DFT code, HSE06 single point with band energies (54 atoms, 8 k-points, bands at 2 k-points): 6.3 min on 32 vCPUs (AMD EPYC).", "Our DFT code, r²SCAN single point with band energies (54 atoms, 30 k-points, bands at 4 k-points): 30 s on 16 vCPUs (AMD EPYC).", "Our DFT code, r²SCAN DFPT Γ-point phonons, permittivity and Born charges with their ground state (54 atoms, 12 k-points, further k-points of its own for the field's response): 8.0 min on 16 vCPUs (AMD EPYC).", "pydefect, finite-size charge corrections, 9 runs: 2 to 5 s each on 4 vCPUs, summing to 24 s.", "Its runs, timed or not, include those on the perfect crystal, and any on an element, but not those behind its hull of competing phases."]}}